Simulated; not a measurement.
{"formula": "K2MgH4", "space_group": "I4/mmm", "property": "point defect", "of": {"defect": "Ba on K's site"}, "method": {"name": "r²SCAN supercell at one k-point, searched from several starting structures in PBEsol, corrected for its size, and set against HSE06's band edges", "program": "VASP 6.6.1, with our DFT code for the band edges and the permittivity, and pydefect 0.10.1 for the correction"}, "notes": ["Charges from +1 to −3 were calculated, in a supercell of 63 atoms whose images lie 10.9 Å apart. There, at one mean-value k-point, away from Γ, VASP relaxed 18 defect structures with PBEsol, and then, with r²SCAN, the best at each charge that the defect held. A relaxation stops, often at its first step in the second functional, once it is predicted to gain under 4 meV more in the first or 8 meV in the second, and that gain is counted. One that runs out of steps may have up to 50 meV left. The size correction (after Kumagai and Oba) uses a static permittivity of 6.4 to 7.6 by axis.", "The remaining notes are on the crystal's structure and ground state.", "The gap in r²SCAN is typically 20 to 30% too narrow, by our tests."], "caution": "Some of these results are doubtful; see the notes after them.", "values": {"host_band_gap_eV": 4.51, "stable_charges": [1, 0], "transition_levels": [{"charges": "+1/0", "above_valence_band_eV": 4.06, "below_conduction_band_eV": 0.45}], "formation_energy_with_fermi_level_at_valence_band_top_eV": {"+1": -2.74, "0": 1.32, "-1": 5.91, "-2": 11.24}, "formation_energy_with_fermi_level_in_mid_gap_eV": -0.48, "growth_for_these_energies": {"chemical_potentials_from_elements_at_0_K_eV": {"Ba": -0.72, "K": 0.0}, "in_equilibrium_with": ["elemental K", "elemental Mg", "solid Ba₂MgH₆ from the Materials Project"]}, "unpaired_electrons": {"+1": 0, "0": 1}, "capture_of_a_carrier": {"charge_before": 0, "captures": "hole", "zero_phonon_line_eV": 4.06, "relaxation_energy_eV": 0.45, "mean_phonon_energy_meV": 91, "huang_rhys_factor": 5.0, "classical_barrier_to_nonradiative_capture_eV": 7.21, "emission_peak_if_radiative_eV": 3.61, "emission_width_at_300_K_eV": 0.49}}, "structure": {"cell": {"a": 4.009, "c": 13.529}, "sites": [["K", "4e", 0, 0, 0.3558], ["Mg", "2a", 0, 0, 0], ["H", "4c", 0, 0.5, 0], ["H", "4e", 0, 0, 0.1479]], "relaxed_in": "r²SCAN", "starting_structure": "a measured one, of the deuterated compound, from the Crystallography Open Database"}, "ground_state": {"method": "r²SCAN", "program": "our DFT code", "energy_above_hull_meV_per_atom": 0, "magnetic_order": "none"}, "notes_on_the_results": {"notes": ["Aligned by the mean electrostatic potential, HSE06's valence-band top lies 0.38 eV below r²SCAN's, and its conduction-band bottom 0.13 eV above r²SCAN's, whose gap is 4.00 eV with the supercell's settings. Unless it is said below, a deep level stays put while those edges move, so its depth changes by that edge's shift.", "No negative state was found to be stable in the gap (though the crossing (0/−1) lies only 0.08 eV inside the conduction band).", "At a charge of +1, it has 9 H at 2.65 to 2.79 Å, where K had 9 H at 2.80 to 2.83 Å. At a charge of 0, with one unpaired electron, it has 9 H at 2.73 to 2.78 Å, where K had 9 H at 2.80 to 2.83 Å.", "By these energies the crystal can't form from H₂ at 1000 K and 1 bar (−0.71 eV for H), so the growth that needs the least of that gas is taken, whether or not it is the best.", "At a charge of 0 the defect can capture a hole from the valence-band top, which frees 4.06 eV. The atoms then move, by 1.1 amu^½ Å in mass-weighted distance, and give 0.45 eV to phonons, so the emission peaks at 3.61 eV. Of that relaxation, 0.34 eV is the correction for the cell's size, mostly for the ions' polarisation beyond it. The motion and its forces are only those within the cell. By the forces that set off that motion, the phonons' mean energy is 91 meV, and so the Huang–Rhys factor is 5.0. That makes the band 0.48 eV wide at half its height in the cold, and 0.49 eV at 300 K. The two states' parabolas cross 7.2 eV up, which is the classical barrier to capture without light. Any error in HSE06's gap passes into these energies. Stiff modes rule the phonons' mean energy, so the Huang–Rhys factor is a lower bound. The hole is taken from its band's edge, though by this method it first traps itself in this crystal, by 0.43 eV, which would lower the zero-phonon line by as much. In our tests in GaN, this method's emission peaks were 0.15 to 0.9 eV too low.", "With the Fermi level at the valence-band top, the formation energy is 17.05 eV at a charge of −3. By these runs that charge is never stable, and in a larger cell the defect may not keep it.", "With the Fermi level less than 2.74 eV above the valence-band top its energy is below zero, so it would form until it had pushed the Fermi level back.", "At a charge of −2, where it isn't stable, the last carriers may be the band's own, which only so small a cell holds near the defect. Only the nearest neighbours are listed, so longer bonds may be left out. HSE06 often makes so wide a gap too narrow, by a few tenths of an eV or, in the widest, by over 2 eV, so levels may lie further from one edge or both than is given, and one just inside the true gap may be missed. The edges' error also passes into the formation energies of charged states, and of those with a shallow or localised carrier."], "on_the_method": {"known_error": "Twenty donors' levels were 0.15 eV from measured ones on average, but the seven deeper than 0.1 eV were 0.4 off and the worst 1.4; formation energies were 0.5 eV off for Schottky and Frenkel pairs, nearly all in halides, and a like calculation of neutral oxygen vacancies was 0.8 eV off."}}, "run_times": {"this_property": ["Our DFT code, r²SCAN single point (7 atoms, 100 k-points): 4 s on 4 vCPUs (AMD EPYC).", "Our DFT code, HSE06 single point with band energies (7 atoms, 75 k-points, bands at 5 k-points): 17 s on 16 vCPUs (AMD EPYC).", "Our DFT code, r²SCAN single point with band energies (7 atoms, 147 k-points, bands at 4 k-points): 4 s on 4 vCPUs (AMD EPYC).", "Our DFT code, r²SCAN DFPT Γ-point phonons, permittivity and Born charges with their ground state (7 atoms, 100 k-points, further k-points of its own for the field's response): 17 s on 4 vCPUs (AMD EPYC).", "pydefect, finite-size charge corrections, 22 runs: 2 to 3 s each on 4 vCPUs (AMD EPYC), summing to 56 s.", "Its runs, timed or not, include those on the perfect crystal, and any on an element, but not those behind its hull of competing phases."]}}